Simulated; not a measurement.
{"formula": "Zn2Sn2AsP3", "space_group": "C2", "property": "point defect", "of": {"defect": "P vacancy", "site": ["P", "4c", 0.2501, 0.2582, 0.7693]}, "method": {"name": "DD-RSH-CAM supercell at one k-point, with the atoms held where r²SCAN left them after a search in PBEsol, and corrected for its size", "program": "VASP 6.6.1, with our DFT code for the band gap and the permittivities, and pydefect 0.10.1 for the correction", "known_error": "Seven anion vacancies' levels were 0.2 eV from measured ones on average."}, "caution": "Some of these results are doubtful; see the notes after them.", "structure": {"cell": {"a": 12.781, "b": 5.695, "c": 5.71, "beta": 116.55}, "sites": [["Zn", "4c", 0.1293, 0, 0.8695], ["Sn", "4c", 0.1256, 0.512, 0.379], ["As", "2a", 0, 0.229, 0], ["P", "2b", 0, 0.7797, 0.5], ["P", "4c", 0.2501, 0.2582, 0.7693]], "relaxed_in": "r²SCAN", "starting_structure": "a calculated one from the Open Quantum Materials Database"}, "values": {"host_band_gap_eV": 1.46, "stable_charges": [1, 0, -1], "further_charges_may_be_stable": true, "transition_levels": [{"charges": "+1/0", "above_valence_band_eV": 0.64, "below_conduction_band_eV": 0.82}, {"charges": "0/-1", "above_valence_band_eV": 0.96, "below_conduction_band_eV": 0.5}]}, "ground_state": {"method": "r²SCAN", "program": "our DFT code", "energy_above_hull_meV_per_atom": 3, "magnetic_order": "none"}, "notes_on_the_results": {"notes": ["Charges from +3 to −1 were calculated, in a supercell of 48 atoms whose images lie 10.7 Å apart. There, at one mean-value k-point, away from Γ, VASP relaxed 13 defect structures with PBEsol, and then, with r²SCAN, the best at each charge that the defect held. A relaxation stops, often at its first step in the second functional, once it is predicted to gain under 4 meV more in the first or 8 meV in the second, and that gain is counted. One that runs out of steps may have up to 50 meV left. The size correction (after Kumagai and Oba) uses a static permittivity of 13.2 to 13.7 by axis. Of two sites it is on the one that is lowest at a charge of +3, by 0.02 eV in PBEsol. Its other charges were started only there, and on another site its levels may differ.", "VASP then ran DD-RSH-CAM on three of the defect's structures and on the perfect cell, with the atoms held. Those are the states that were stable in r²SCAN or might become so, and the hybrid hasn't tested any other charge. The valence-band top is the perfect cell's highest level, moved by r²SCAN's step from its k-point to the true top, and the gap of 1.5 eV is DD-RSH-CAM's by our DFT code. These values leave out spin–orbit coupling, which narrows the ground state's gap by 0.04 eV. DD-RSH-CAM's share of exact exchange falls from 100% at short range to 9% at long range, which is the inverse of the crystal's electronic permittivity, and is half way between at 0.4 Å.", "As the Fermi level rises through the gap, the defect's charge seems to go from +1 to 0, then −1. (+1/0) lies 0.64 eV above the valence-band top and 0.82 eV below the conduction-band bottom. (0/−1) lies 0.96 eV above the valence-band top and 0.50 eV below the conduction-band bottom.", "Counting from the valence-band top, the study from r²SCAN's energies, in HSE06's gap of 1.4 eV, has (+1/0) at 0.55 eV; (0/−1) at 0.91 eV. That puts (+1/0) 0.85 eV and (0/−1) 0.48 eV below HSE06's conduction-band bottom. Not all of that study's levels are settled.", "At a charge of +1, its 2 nearest Zn (at first 2.38 Å away) move about 0.45 Å outwards, and its 2 nearest Sn (at first 2.53 Å away) move about 0.25 Å inwards. At a charge of 0, with one unpaired electron and 68% of the atoms' spin on two Sn, one As and one P, its 2 nearest Zn (at first 2.38 Å away) move about 0.4 Å outwards, and its 2 nearest Sn (at first 2.53 Å away) move about 0.35 Å inwards. At a charge of −1, its 2 nearest Zn (at first 2.38 Å away) move about 0.35 Å outwards, and its 2 nearest Sn (at first 2.53 Å away) move about 0.4 Å inwards.", "The study in r²SCAN has these doubts, which the hybrid hasn't tested. A separate search, for the crystal's doping limits, found this defect lower, with a formation energy at the valence-band top of 2.00 eV at a charge of −1, though perhaps on another site. So a stable charge or a level may be missing or wrong here.", "The remaining notes are on the crystal's structure and ground state.", "At its size, the gap in r²SCAN is typically 20 to 40% too narrow, by our tests, and can be under half the real one."]}, "run_times": {"this_property": ["Our DFT code, r²SCAN DFPT permittivity and Born charges with their ground state (8 atoms, 128 k-points, 9×9×9 k-mesh for the density and further k-points of its own for the field's response): 89 s on 16 vCPUs (AMD EPYC).", "Our DFT code, RPA@r²SCAN dielectric matrix at one q-point with its ground state (8 atoms, 4 k-points, 775 empty bands, 150 eV screening cutoff): 20 s on 16 vCPUs (Intel Xeon).", "Our DFT code, DD-RSH-CAM single point (8 atoms, 75 k-points): 1.8 min on 16 vCPUs (Intel Xeon).", "Our DFT code, DD-RSH-CAM's screened stand-in single point with band energies (8 atoms, 75 k-points, bands at 3 k-points): 2.4 min on 16 vCPUs (Intel Xeon).", "Our DFT code, r²SCAN single point (8 atoms, 48 k-points): 13 s on 4 vCPUs (Intel Xeon Platinum 8488C).", "Our DFT code, HSE06 single point with band energies (8 atoms, 75 k-points, bands at 3 k-points): 86 s on 16 vCPUs (Intel Xeon).", "Our DFT code, r²SCAN single point with band energies (8 atoms, 5×5×5 k-mesh, bands at 4 k-points): 14 s on 4 vCPUs (Intel Xeon).", "Our DFT code, r²SCAN DFPT Γ-point phonons, permittivity and Born charges with their ground state (8 atoms, 128 k-points, 9×9×9 k-mesh for the density and further k-points of its own for the field's response): 2.2 min on 16 vCPUs (AMD EPYC).", "pydefect, finite-size charge corrections, 14 runs: 2 to 3 s each on 4 vCPUs, summing to 32 s.", "Its runs, timed or not, include those on the perfect crystal, and the semilocal search for the defect's structures."]}}